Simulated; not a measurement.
{"material": "amorphous La₃₈Nb₃₄Hf₂₈ oxide", "nominal_atomic_percent": {"Hf": 9.4, "La": 12.75, "Nb": 11.41, "O": 66.44}, "how_its_cells_were_made": "The learned potential PET-MAD-S 1.6 cooled 6 melts of about 99 atoms (starting temperature 4300 to 4500 K) at 94 to 98 K/ps, with its pressure corrected to DFT's, to 45% of their starting temperature, and then to 300 K in a few ps. VASP, in r²SCAN+rVV10 without spin, then relaxed each glass's atoms and volume at 0 K. Springs kept the hot anions from pairing. So fast a quench leaves more disorder than a real glass has, and the composition may really crystallise or unmix.", "cell": "Number 4 of 6. One cell's values scatter about the glass's.", "atoms_in_the_cell": {"Hf": 9, "La": 13, "Nb": 11, "O": 65}, "structure": {"method": "A learned potential's quench, last relaxed in r²SCAN+rVV10 by our DFT code.", "cubic_cell_side_angstrom": 11.269, "positions_angstrom": {"Hf": [[10.65, 8.16, 3.1], [6.39, 2.95, 11.2], [6.6, 5.57, 8.96], [6.73, 1.06, 3.08], [10.23, 1.89, 6.96], [0.12, 9.72, 6.89], [9.61, 0.23, 4.25], [9.6, 4.22, 9.0], [2.27, 8.13, 4.42]], "La": [[5.11, 3.05, 6.22], [3.44, 2.64, 2.39], [5.25, 9.35, 2.63], [8.89, 8.4, 9.11], [5.0, 6.86, 6.17], [10.19, 6.16, 6.45], [4.77, 8.28, 10.33], [9.05, 10.66, 0.77], [8.44, 3.89, 4.5], [8.07, 6.54, 0.89], [2.01, 6.39, 8.38], [0.95, 2.51, 10.58], [2.93, 0.07, 5.75]], "Nb": [[7.13, 0.21, 8.61], [0.07, 5.17, 3.22], [2.09, 10.24, 1.78], [4.16, 1.08, 9.46], [3.47, 4.68, 10.92], [6.25, 10.42, 5.84], [1.33, 10.15, 9.69], [5.14, 5.93, 2.84], [1.74, 3.53, 5.44], [9.33, 2.79, 1.05], [8.03, 7.47, 4.37]], "O": [[6.64, 2.57, 4.49], [4.03, 7.33, 3.63], [10.4, 10.23, 2.9], [10.83, 10.12, 9.02], [0.81, 10.12, 0.27], [7.8, 6.3, 5.79], [4.18, 2.42, 10.9], [6.04, 0.73, 6.84], [6.93, 10.68, 1.87], [0.65, 6.93, 4.31], [9.6, 5.97, 3.96], [11.12, 7.91, 7.58], [4.93, 4.96, 4.45], [11.03, 6.43, 1.89], [7.78, 10.42, 9.97], [7.71, 4.0, 1.23], [2.74, 7.35, 6.21], [10.16, 3.95, 11.04], [4.97, 10.67, 9.35], [8.73, 1.41, 2.71], [10.59, 1.44, 0.66], [2.54, 4.19, 9.41], [1.19, 9.65, 5.23], [4.87, 6.9, 8.46], [8.04, 1.71, 0.11], [3.64, 9.8, 0.85], [7.79, 10.98, 4.64], [5.65, 7.33, 1.42], [2.31, 8.64, 9.49], [1.7, 10.61, 7.68], [8.61, 6.05, 8.46], [5.7, 2.09, 1.74], [0.03, 4.44, 5.22], [5.97, 4.83, 7.22], [9.24, 3.7, 7.0], [4.59, 9.61, 6.13], [9.83, 2.08, 4.97], [1.8, 4.26, 3.51], [6.95, 7.24, 10.15], [4.49, 4.7, 1.62], [2.03, 0.8, 2.03], [11.22, 5.31, 8.48], [8.65, 8.08, 2.57], [2.33, 0.54, 10.02], [2.76, 4.51, 6.55], [1.27, 8.62, 2.51], [5.31, 0.08, 4.22], [7.26, 9.8, 7.4], [9.61, 8.38, 5.0], [0.98, 2.03, 6.32], [7.04, 6.03, 3.2], [8.58, 1.08, 8.0], [3.09, 9.95, 3.54], [10.2, 11.15, 6.21], [10.24, 3.75, 2.62], [10.78, 2.51, 8.79], [9.32, 8.37, 11.24], [6.13, 1.71, 9.43], [2.14, 3.86, 0.78], [3.15, 6.47, 10.75], [6.51, 8.55, 4.71], [3.17, 2.31, 4.79], [3.73, 1.63, 7.78], [7.68, 4.01, 9.77], [5.4, 4.69, 10.43]]}}, "density": {"method": "The volume that VASP's r²SCAN+rVV10 gave after the learned potential's quench.", "known_error": "It was 4% from the measured density (root mean square) in 45 oxide glasses and dense films.", "g_per_cm3": 6.35}, "thermal_conductivity": {"method": "Calculated by the harmonic theory of Allen and Feldman, in r²SCAN+rVV10 without spin, by our plane-wave PAW DFT code. That relaxed the cell's atoms again at its volume, to 0.003 eV/Å, and found its force constants by perturbation theory, at 500 eV and Γ. They were interpolated to 4×4×4 wavevectors, with the long-ranged forces of the Born charges. A mode's diffusivity sums its couplings to the others by the heat flux, and we gave that sum's delta function a Gaussian's standard deviation of 1 meV, which is four spacings of the lower half of the modes. The modes have Bose–Einstein statistics, and the structure is frozen at every temperature. Anharmonicity, the long free paths of sound waves, any electrons' heat and a film's interfaces are left out.", "known_error": "It usually reads low, and it failed its check on films. For about 55 bulk oxide glasses at room temperature, it gave a median 0.8 of the measured value, and 0.65 to 1.1 for eight in ten. About a quarter of those were measured as diffusivities, which we multiplied by our own heat capacities. For 19 oxide and nitride films the median was 0.8 too, but that range was 0.5 to 1.6, and it predicted the changes between one laboratory's films no better than assuming none. In–Zn and In–Ga–Zn oxides read 0.45 to 0.75, and no oxide of Hf or Zr could be checked. Other temperatures are nearly unchecked, and the cold values can be much lower still, as Si₃N₄'s was at 100 K.", "at_300_k_w_per_m_k": 0.684, "along_x_y_and_z_at_300_k_w_per_m_k": [0.657, 0.686, 0.709], "by_temperature_w_per_m_k": {"100 K": 0.358, "150 K": 0.481, "200 K": 0.572, "250 K": 0.637, "300 K": 0.684, "400 K": 0.742, "500 K": 0.775, "600 K": 0.794}}, "dielectric_response": {"method": "Perturbation theory in r²SCAN+rVV10 by our DFT code, on a shifted 2×2×2 mesh, with the ions' part from the harmonic modes at Γ. One soft mode can dominate that part in a cell.", "known_error": "These weren't themselves checked against measurements. In 356 oxide cells both constants were a median 2% above those of a method in VASP, whose static constant erred by about 25% against measured oxides. That one was 1.6 to 1.8 times too high for five of nine films with much La or Zr, and only 0.4 to 0.6 of the four highest measured constants, those of Nb₂O₅, SrTa₂O₆, LaLuO₃ and a bismuth borate.", "electronic_dielectric_constant": 4.26, "static_dielectric_constant": 20.6, "mean_born_charges_e": {"Hf": 4.92, "La": 4.31, "Nb": 5.53, "O": -2.48}}, "run_times": ["r²SCAN+rVV10 relaxation, perturbation theory with a field and Allen–Feldman sums in our DFT code (98 atoms): 668 s on 16 vCPUs (AMD EPYC)."]}